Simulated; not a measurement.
{"series": "Responses to fields and strains: Fluorite oxides with 2 uncompensated anion vacancies, in a cell of 32 formula units, stress-free", "what_changes": "the host", "about": "These values are gathered from the members' own records, and the series may have further members that aren't given here. A pair of members is compared in the methods that have both. The methods disagree on it if two put it in opposite orders, each by more than any stated margin, and it's otherwise too close to tell if one is within that margin. Signs are counted likewise. A percentage is null where the mean size is within the margin. Agreement between methods doesn't show that they're right.", "quantities": [{"quantity": "the polar phase's mean static permittivity", "methods_and_checks": ["DFT, for one domain at 0 K, from structures that the learned potential PET-MAD proposed. Each functional has its own relaxations. Against measurements, the static permittivity of stress-free cells in r²SCAN+rVV10 had errors of −31 to +145% (8 values) in HfO2 and its alloys and −11 to +27% (6 values) in ZrO2 and its alloys."], "members": [{"member": "HfO2", "r²SCAN+rVV10": 21.2, "r²SCAN": 21.8, "PBEsol": 22.5, "LDA": 21.4, "HSE06": 20.9}, {"member": "Hf0.75Zr0.25O2", "r²SCAN+rVV10": 22.1, "r²SCAN": 22.8, "PBEsol": 23.4, "LDA": 22.2, "HSE06": 21.8}, {"member": "Hf0.5Zr0.5O2", "r²SCAN+rVV10": 22.9, "r²SCAN": 23.5, "PBEsol": 24.2, "LDA": 22.8, "HSE06": 22.6}, {"member": "Hf0.25Zr0.75O2", "r²SCAN+rVV10": 24.0, "r²SCAN": 24.7, "PBEsol": 25.3, "LDA": 23.7, "HSE06": 23.6}, {"member": "ZrO2", "r²SCAN+rVV10": 25.0, "r²SCAN": 25.8, "PBEsol": 26.2, "LDA": 24.5, "HSE06": 24.7}], "agreement": {"margin": 0.2, "all methods": {"on_each_member's_sign": {"agree": 5, "disagree": 0}, "on_each_pair's_order": {"agree": 10, "disagree": 0}}, "r²SCAN against r²SCAN+rVV10": {"on_each_member's_sign": {"agree": 5, "disagree": 0}, "on_each_pair's_order": {"agree": 10, "disagree": 0}, "mean_difference": 0.68, "mean_absolute_difference_as_percent_of_the_mean_size": 3.0, "mean_absolute_difference_in_changes_between_members_as_percent_of_their_mean_size": 5.3}, "PBEsol against r²SCAN+rVV10": {"on_each_member's_sign": {"agree": 5, "disagree": 0}, "on_each_pair's_order": {"agree": 10, "disagree": 0}, "mean_difference": 1.28, "mean_absolute_difference_as_percent_of_the_mean_size": 5.6, "mean_absolute_difference_in_changes_between_members_as_percent_of_their_mean_size": 2.1}, "LDA against r²SCAN+rVV10": {"on_each_member's_sign": {"agree": 5, "disagree": 0}, "on_each_pair's_order": {"agree": 10, "disagree": 0}, "mean_difference": -0.12, "mean_absolute_difference_as_percent_of_the_mean_size": 1.0, "mean_absolute_difference_in_changes_between_members_as_percent_of_their_mean_size": 18.9}, "HSE06 against r²SCAN+rVV10": {"on_each_member's_sign": {"agree": 5, "disagree": 0}, "on_each_pair's_order": {"agree": 10, "disagree": 0}, "mean_difference": -0.32, "mean_absolute_difference_as_percent_of_the_mean_size": 1.4, "mean_absolute_difference_in_changes_between_members_as_percent_of_their_mean_size": 2.1}}}, {"quantity": "the polar phase's e33, in C/m²", "methods_and_checks": ["DFT, for one domain at 0 K, from structures that the learned potential PET-MAD proposed. Each functional has its own relaxations. Signs are for an axis along the polarisation, as counted from the fluorite structure. This quantity wasn't checked against measurements in HfO2 or ZrO2."], "members": [{"member": "HfO2", "r²SCAN+rVV10": -1.65, "r²SCAN": -1.49, "PBEsol": -1.59, "LDA": -1.76, "HSE06": -1.47}, {"member": "Hf0.75Zr0.25O2", "r²SCAN+rVV10": -1.8, "r²SCAN": -1.63, "PBEsol": -1.71, "LDA": -1.9, "HSE06": -1.58}, {"member": "Hf0.5Zr0.5O2", "r²SCAN+rVV10": -1.84, "r²SCAN": -1.66, "PBEsol": -1.75, "LDA": -1.97, "HSE06": -1.6}, {"member": "Hf0.25Zr0.75O2", "r²SCAN+rVV10": -1.94, "r²SCAN": -1.74, "PBEsol": -1.83, "LDA": -2.07, "HSE06": -1.66}, {"member": "ZrO2", "r²SCAN+rVV10": -2.02, "r²SCAN": -1.82, "PBEsol": -1.91, "LDA": -2.17, "HSE06": -1.71}], "agreement": {"margin": 0.015, "all methods": {"on_each_member's_sign": {"agree": 5, "disagree": 0}, "on_each_pair's_order": {"agree": 10, "disagree": 0}}, "r²SCAN against r²SCAN+rVV10": {"on_each_member's_sign": {"agree": 5, "disagree": 0}, "on_each_pair's_order": {"agree": 10, "disagree": 0}, "mean_difference": 0.182, "mean_absolute_difference_as_percent_of_the_mean_size": 9.8, "mean_absolute_difference_in_changes_between_members_as_percent_of_their_mean_size": 12.5}, "PBEsol against r²SCAN+rVV10": {"on_each_member's_sign": {"agree": 5, "disagree": 0}, "on_each_pair's_order": {"agree": 10, "disagree": 0}, "mean_difference": 0.092, "mean_absolute_difference_as_percent_of_the_mean_size": 5.0, "mean_absolute_difference_in_changes_between_members_as_percent_of_their_mean_size": 13.6}, "LDA against r²SCAN+rVV10": {"on_each_member's_sign": {"agree": 5, "disagree": 0}, "on_each_pair's_order": {"agree": 10, "disagree": 0}, "mean_difference": -0.124, "mean_absolute_difference_as_percent_of_the_mean_size": 6.7, "mean_absolute_difference_in_changes_between_members_as_percent_of_their_mean_size": 13.6}, "HSE06 against r²SCAN+rVV10": {"on_each_member's_sign": {"agree": 5, "disagree": 0}, "on_each_pair's_order": {"agree": 10, "disagree": 0}, "mean_difference": 0.246, "mean_absolute_difference_as_percent_of_the_mean_size": 13.3, "mean_absolute_difference_in_changes_between_members_as_percent_of_their_mean_size": 36.4}}}, {"quantity": "the polar phase's d33 with its plane clamped, in pm/V", "methods_and_checks": ["DFT, for one domain at 0 K, from structures that the learned potential PET-MAD proposed. Each functional has its own relaxations. Signs are for an axis along the polarisation, as counted from the fluorite structure. This quantity wasn't checked against measurements in HfO2 or ZrO2."], "members": [{"member": "HfO2", "r²SCAN+rVV10": -4.4, "r²SCAN": -3.91, "PBEsol": -4.44, "LDA": -4.82, "HSE06": -3.8}, {"member": "Hf0.75Zr0.25O2", "r²SCAN+rVV10": -4.92, "r²SCAN": -4.38, "PBEsol": -4.91, "LDA": -5.35, "HSE06": -4.15}, {"member": "Hf0.5Zr0.5O2", "r²SCAN+rVV10": -5.22, "r²SCAN": -4.62, "PBEsol": -5.17, "LDA": -5.74, "HSE06": -4.29}, {"member": "Hf0.25Zr0.75O2", "r²SCAN+rVV10": -5.63, "r²SCAN": -4.95, "PBEsol": -5.52, "LDA": -6.17, "HSE06": -4.5}, {"member": "ZrO2", "r²SCAN+rVV10": -6.04, "r²SCAN": -5.29, "PBEsol": -5.91, "LDA": -6.67, "HSE06": -4.7}], "agreement": {"margin": 0.05, "all methods": {"on_each_member's_sign": {"agree": 5, "disagree": 0}, "on_each_pair's_order": {"agree": 10, "disagree": 0}}, "r²SCAN against r²SCAN+rVV10": {"on_each_member's_sign": {"agree": 5, "disagree": 0}, "on_each_pair's_order": {"agree": 10, "disagree": 0}, "mean_difference": 0.612, "mean_absolute_difference_as_percent_of_the_mean_size": 11.7, "mean_absolute_difference_in_changes_between_members_as_percent_of_their_mean_size": 16.5}, "PBEsol against r²SCAN+rVV10": {"on_each_member's_sign": {"agree": 5, "disagree": 0}, "on_each_pair's_order": {"agree": 10, "disagree": 0}, "mean_difference": 0.052, "mean_absolute_difference_as_percent_of_the_mean_size": 1.3, "mean_absolute_difference_in_changes_between_members_as_percent_of_their_mean_size": 11.0}, "LDA against r²SCAN+rVV10": {"on_each_member's_sign": {"agree": 5, "disagree": 0}, "on_each_pair's_order": {"agree": 10, "disagree": 0}, "mean_difference": -0.508, "mean_absolute_difference_as_percent_of_the_mean_size": 9.7, "mean_absolute_difference_in_changes_between_members_as_percent_of_their_mean_size": 13.3}, "HSE06 against r²SCAN+rVV10": {"on_each_member's_sign": {"agree": 5, "disagree": 0}, "on_each_pair's_order": {"agree": 10, "disagree": 0}, "mean_difference": 0.954, "mean_absolute_difference_as_percent_of_the_mean_size": 18.2, "mean_absolute_difference_in_changes_between_members_as_percent_of_their_mean_size": 46.1}}}, {"quantity": "the tetragonal phase's mean static permittivity", "methods_and_checks": ["DFT, for one domain at 0 K, from structures that the learned potential PET-MAD proposed. Each functional has its own relaxations. Against measurements, the static permittivity of stress-free cells in r²SCAN+rVV10 had errors of −31 to +145% (8 values) in HfO2 and its alloys and −11 to +27% (6 values) in ZrO2 and its alloys."], "members": [{"member": "HfO2", "r²SCAN+rVV10": 73.0, "r²SCAN": 95.3, "PBEsol": 80.2, "LDA": 59.1, "HSE06": 74.1}, {"member": "Hf0.75Zr0.25O2", "r²SCAN+rVV10": 69.4, "r²SCAN": 98.7, "PBEsol": 74.9, "LDA": 52.2, "HSE06": 71.8}, {"member": "Hf0.5Zr0.5O2", "r²SCAN+rVV10": 59.6, "r²SCAN": 75.5, "PBEsol": 64.5, "LDA": 47.7, "HSE06": 61.3}, {"member": "Hf0.25Zr0.75O2", "r²SCAN+rVV10": 52.4, "r²SCAN": 61.9, "PBEsol": 56.9, "LDA": 44.1, "HSE06": 54.6}, {"member": "ZrO2", "r²SCAN+rVV10": 47.7, "r²SCAN": 54.3, "PBEsol": 51.6, "LDA": 41.1, "HSE06": 50.4}], "agreement": {"margin": 0.6, "all methods": {"on_each_member's_sign": {"agree": 5, "disagree": 0}, "on_each_pair's_order": {"agree": 9, "disagree": 1}}, "r²SCAN against r²SCAN+rVV10": {"on_each_member's_sign": {"agree": 5, "disagree": 0}, "on_each_pair's_order": {"agree": 9, "disagree": 1}, "mean_difference": 16.7, "mean_absolute_difference_as_percent_of_the_mean_size": 27.7, "mean_absolute_difference_in_changes_between_members_as_percent_of_their_mean_size": 86.1}, "PBEsol against r²SCAN+rVV10": {"on_each_member's_sign": {"agree": 5, "disagree": 0}, "on_each_pair's_order": {"agree": 10, "disagree": 0}, "mean_difference": 5.2, "mean_absolute_difference_as_percent_of_the_mean_size": 8.6, "mean_absolute_difference_in_changes_between_members_as_percent_of_their_mean_size": 11.2}, "LDA against r²SCAN+rVV10": {"on_each_member's_sign": {"agree": 5, "disagree": 0}, "on_each_pair's_order": {"agree": 10, "disagree": 0}, "mean_difference": -11.6, "mean_absolute_difference_as_percent_of_the_mean_size": 19.2, "mean_absolute_difference_in_changes_between_members_as_percent_of_their_mean_size": 39.6}, "HSE06 against r²SCAN+rVV10": {"on_each_member's_sign": {"agree": 5, "disagree": 0}, "on_each_pair's_order": {"agree": 10, "disagree": 0}, "mean_difference": 2.02, "mean_absolute_difference_as_percent_of_the_mean_size": 3.3, "mean_absolute_difference_in_changes_between_members_as_percent_of_their_mean_size": 5.8}}}, {"quantity": "the monoclinic phase's mean static permittivity", "methods_and_checks": ["DFT, for one domain at 0 K, from structures that the learned potential PET-MAD proposed. Each functional has its own relaxations. Against measurements, the static permittivity of stress-free cells in r²SCAN+rVV10 had errors of −31 to +145% (8 values) in HfO2 and its alloys and −11 to +27% (6 values) in ZrO2 and its alloys."], "members": [{"member": "HfO2", "r²SCAN+rVV10": 17.6, "r²SCAN": 17.9, "PBEsol": 18.6, "LDA": 17.9, "HSE06": 17.1}, {"member": "Hf0.75Zr0.25O2", "r²SCAN+rVV10": 18.1, "r²SCAN": 18.4, "PBEsol": 19.1, "LDA": 18.3, "HSE06": 17.6}, {"member": "Hf0.5Zr0.5O2", "r²SCAN+rVV10": 18.8, "r²SCAN": 19.1, "PBEsol": 19.8, "LDA": 18.9, "HSE06": 18.3}, {"member": "Hf0.25Zr0.75O2", "r²SCAN+rVV10": 19.4, "r²SCAN": 19.7, "PBEsol": 20.5, "LDA": 19.6, "HSE06": 18.8}, {"member": "ZrO2", "note": "Its own record lists a doubt. In LDA the monoclinic phase's gap is under 0.6 eV, where a functional's error in the gap can weigh heavily on the responses.", "r²SCAN+rVV10": 20.1, "r²SCAN": 20.4, "PBEsol": 21.2, "LDA": 20.2, "HSE06": 19.4}], "agreement": {"margin": 0.2, "all methods": {"on_each_member's_sign": {"agree": 5, "disagree": 0}, "on_each_pair's_order": {"agree": 10, "disagree": 0}}, "r²SCAN against r²SCAN+rVV10": {"on_each_member's_sign": {"agree": 5, "disagree": 0}, "on_each_pair's_order": {"agree": 10, "disagree": 0}, "mean_difference": 0.3, "mean_absolute_difference_as_percent_of_the_mean_size": 1.6, "mean_absolute_difference_in_changes_between_members_as_percent_of_their_mean_size": 0.0}, "PBEsol against r²SCAN+rVV10": {"on_each_member's_sign": {"agree": 5, "disagree": 0}, "on_each_pair's_order": {"agree": 10, "disagree": 0}, "mean_difference": 1.04, "mean_absolute_difference_as_percent_of_the_mean_size": 5.5, "mean_absolute_difference_in_changes_between_members_as_percent_of_their_mean_size": 4.8}, "LDA against r²SCAN+rVV10": {"on_each_member's_sign": {"agree": 5, "disagree": 0}, "on_each_pair's_order": {"agree": 10, "disagree": 0}, "mean_difference": 0.18, "mean_absolute_difference_as_percent_of_the_mean_size": 1.0, "mean_absolute_difference_in_changes_between_members_as_percent_of_their_mean_size": 7.9}, "HSE06 against r²SCAN+rVV10": {"on_each_member's_sign": {"agree": 5, "disagree": 0}, "on_each_pair's_order": {"agree": 10, "disagree": 0}, "mean_difference": -0.56, "mean_absolute_difference_as_percent_of_the_mean_size": 3.0, "mean_absolute_difference_in_changes_between_members_as_percent_of_their_mean_size": 7.9}}}]}